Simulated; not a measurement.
{"formula": "Bi2Te3", "space_group": "R-3m", "property": "point defect", "of": {"defect": "Bi on Te's site", "site": ["Te", "6c", 0, 0, 0.2141]}, "method": {"name": "r²SCAN+rVV10 supercell at one k-point, searched from several starting structures in PBEsol, corrected for its size, and set against HSE06's band edges, with the energies of the states that are stable or nearly so from a larger supercell of 95 atoms", "program": "VASP 6.6.1, with our DFT code for the band edges and the permittivity, and pydefect 0.10.1 for the correction", "known_error": "This sort of defect wasn't checked systematically, but donors' levels deeper than 0.1 eV were 0.4 eV from measured ones on average, and anion vacancies' 0.6 eV; formation energies were 0.5 eV off for Schottky and Frenkel pairs, nearly all in halides, and a like calculation of neutral oxygen vacancies was 0.8 eV off; those tests had no larger supercell."}, "notes": ["Only the nearest neighbours are listed, so longer bonds may be left out. An element's sites are numbered in the order in which the structure lists them.", "The remaining notes are on the crystal's structure and ground state.", "The ground state's two gaps alone don't show whether spin–orbit coupling has inverted the bands.", "Without spin–orbit coupling, the gap in r²SCAN+rVV10 of a compound of Pb, Bi or Po can be far wider than the real one, as it is in PbTe and Bi₂Te₃.", "With spin–orbit coupling a gap in r²SCAN+rVV10 is usually too narrow, unless the bands are inverted, so it needn't be nearer the real one than the gap without."], "caution": "Some of these results are doubtful; see the notes after them.", "values": {"host_band_gap_eV": 0.85, "stable_charges": [0, -1], "transition_levels": [{"charges": "0/-1", "above_valence_band_eV": 0.0, "below_conduction_band_eV": 0.85, "kind": "shallow acceptor"}], "formation_energy_with_fermi_level_at_valence_band_top_eV": {"0": 0.69, "-1": 0.69}, "formation_energy_with_fermi_level_in_mid_gap_eV": 0.27, "growth_for_these_energies": {"favours_the_defect": "most", "chemical_potentials_from_elements_at_0_K_eV": {"Bi": -0.03, "Te": -0.43}, "in_equilibrium_with": ["solid Bi₄Te₃ from the Materials Project"]}, "opposite_growth": {"chemical_potentials_from_elements_at_0_K_eV": {"Bi": -0.68, "Te": 0.0}, "in_equilibrium_with": ["elemental Te"], "adds_to_formation_energy_eV": 1.08}}, "structure": {"cell": {"a": 4.393, "c": 31.468}, "sites": [["Bi", "6c", 0, 0, 0.3982], ["Te", "3a", 0, 0, 0], ["Te", "6c", 0, 0, 0.2141]], "relaxed_in": "r²SCAN+rVV10", "starting_structure": "a measured one from the Crystallography Open Database"}, "ground_state": {"method": "r²SCAN+rVV10", "program": "our DFT code", "energy_above_hull_meV_per_atom": 0, "magnetic_order": "none"}, "notes_on_the_results": {"notes": ["Charges from +1 to −1 were calculated, in a supercell of 50 atoms whose images lie 11.6 Å apart. There, at one mean-value k-point, away from Γ, VASP relaxed 18 defect structures with PBEsol, and then, with r²SCAN+rVV10, the best at each charge that the defect held. A relaxation stops, often at its first step in the second functional, once it is predicted to gain under 4 meV more in the first or 8 meV in the second, and that gain is counted. One that runs out of steps may have up to 50 meV left. The size correction (after Kumagai and Oba) uses a static permittivity of 23 to 101 by axis. Each of two sites of Te had its own search through the charges. The numbers here are for the site Te2, on which the defect costs least in r²SCAN+rVV10, to within 0.05 eV, at a charge of −1.", "Aligned by the mean electrostatic potential, HSE06's valence-band top lies 0.15 eV below r²SCAN+rVV10's, and its conduction-band bottom 0.02 eV above r²SCAN+rVV10's, whose gap is 0.68 eV with the supercell's settings. These values leave out spin–orbit coupling, which narrows the ground state's gap by 0.63 eV. Unless it is said below, a deep level stays put while those edges move, so its depth changes by that edge's shift.", "With r²SCAN+rVV10, VASP also relaxed the states that are stable or nearly so in a larger supercell, of 95 atoms whose images lie 15.2 Å apart, and corrected them likewise. That changed their energies by +0.41 eV at +1, +0.19 eV at 0 and +0.05 eV at −1. The results include those changes, while the structures and any other state's energy are the first cell's. Counting from the valence-band top, the first cell alone gave (0/−1) shallow, under 0.01 eV from the valence-band top by a hydrogen-like model.", "The level (0/−1) is shallow: no deeper state of its hole was found by a search that began in PBEsol, and a hydrogen-like model with a calculated band mass of 0.23 free-electron masses binds it by under 0.01 eV.", "At a charge of −1, it has 3 Bi at 3.08 to 3.12 Å and 3 Te at 3.52 to 3.66 Å, where Te had 3 Bi at 3.06 Å, and lies 0.4 Å off the site.", "The levels on the other site are only for information, and are from r²SCAN+rVV10's energies in the first supercell, counted from HSE06's valence-band top. On Te1 it costs 0.51 eV more in mid-gap, and has (0/−1) shallow, under 0.01 eV from the valence-band top by a hydrogen-like model.", "With the Fermi level at the valence-band top, the formation energy is 1.09 eV at a charge of +1. By these runs that charge is never stable, and in a larger cell the defect may not keep it.", "With the Fermi level less than 0.16 eV below the conduction-band bottom its energy is below zero, so it would form until it had pushed the Fermi level back.", "The remaining notes are on the crystal's structure and ground state.", "Learned potentials relaxed some other structures of this formula and put them higher, and DFT didn't calculate them, so one may still be lower."]}, "run_times": {"this_property": ["Our DFT code, r²SCAN single point, 2 runs (5 atoms): 4 s (64 k-points) and 5 s (338 k-points) on 4 vCPUs (AMD EPYC).", "Our DFT code, r²SCAN single point with band energies, 3 runs (5 atoms): from 5 s (144 k-points, bands at 23 k-points) to 10 s (144 k-points, bands at 94 k-points) on 4 vCPUs (AMD EPYC), summing to 21 s.", "Our DFT code, HSE06 single point with band energies (5 atoms, 100 k-points, bands at 6 k-points): 66 s on 16 vCPUs (AMD EPYC).", "Our DFT code, r²SCAN DFPT Γ-point phonons, permittivity and Born charges with their ground state (5 atoms, 338 k-points, 3,136-point k-mesh for the density and further k-points of its own for the field's response): 84 s on 16 vCPUs (AMD EPYC).", "pydefect, finite-size charge corrections, 19 runs: 2 to 3 s each on 4 vCPUs, summing to 42 s.", "Its runs, timed or not, include those on the perfect crystal, and any on an element, but not those behind its hull of competing phases."]}}